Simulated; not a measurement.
{"formula": "Sc2Fe3Al", "space_group": "P6_3/mmc", "property": "surface energy and work function", "of": {"face": "(1 0 -1 1)", "terminations": ["Al, with ScFe at 0.39 Å beneath it as cut", "ScFe, with Sc at 0.66 Å beneath it as cut"]}, "method": {"name": "r²SCAN on a slab", "program": "dft", "known_error": "In our r²SCAN tests on four faces of Fe and Ni, work functions were 0.25 to 1.0 eV too low, and Fe's mean surface energy matched measurement; other magnets' are untested."}, "notes": ["The slab was started in the crystal's magnetic order, and no other was tried at the face.", "The surface stress is rough: in our test on one face of a metal, it went from 0.8 to 1.9 N/m with the mesh and the thickness.", "The moments are sizes, for each element's outermost atoms, however deep those lie. Each is within a sphere whose radius is about 0.4 of its atom's shortest bond, so a change in that bond at the face changes the value by that alone.", "The cut breaks 25.4 Sc–Fe (2.96 Å), 10.6 Fe–Al (2.55 Å), 10.6 Sc–Al (2.99 Å), 10.6 Sc–Sc (3.03 to 3.12 Å) and 8.5 Fe–Fe (2.65 Å) bonds per nm², for the two new faces together.", "The slab's two sides differ, so its energy and stress are their means, and any pair of numbers is in the order of the terminations.", "The slab is bare and stoichiometric. A learned potential (PET-OMat) chose its cut and starting positions, from which r²SCAN relaxed it, with its middle held. A reconstruction may have been missed, and no other thickness was tried.", "The remaining notes are on the crystal's structure and ground state.", "r²SCAN puts the magnetic metals Cr, Fe and Co too low in energy beside many of their compounds, so one that has been made can seem unstable, most of all where that element is among its competing phases.", "r²SCAN can give a metal moments that are too large, or that the real one lacks, and can choose the wrong order."], "structure": {"cell": {"a": 5.09, "c": 8.172}, "sites": [["Sc", "4f", "1/3", "2/3", 0.0647], ["Fe", "6h", 0.8267, 0.6534, 0.25], ["Al", "2a", 0, 0, 0]], "relaxed_in": "r²SCAN", "starting_structure": "a calculated one from the Alexandria database", "slab": {"atoms": 36, "thickness_A": 11.6, "surface_cell": {"a": 5.09, "b": 9.63, "gamma": 74.7}}}, "values": {"mean_surface_energy_J_per_m2": 1.96, "work_function_eV": [3.45, 3.14], "mean_tensile_surface_stress_averaged_over_directions_N_per_m": 1.1, "outer_atoms_move_out_from_slab_middle_A": [{"Al": -0.14}, {"Sc": -0.14, "Fe": -0.22}], "moment_within_spheres_of_topmost_atoms_μB": [{"Fe": 2.72}, {"Fe": 2.67}], "their_moment_within_spheres_in_the_crystal_μB": [{"Fe": 2.42}, {"Fe": 2.42}]}, "ground_state": {"method": "r²SCAN", "program": "dft", "energy_above_hull_meV_per_atom": 10, "magnetic_order": "antiferromagnetic"}, "notes_on_the_results": {"notes": ["Another cut of this face gives 1.96 J/m²."]}, "run_times": {"this_property": ["The learned potential PET-OMat, first guess at the structure, which DFT may not use (12 atoms): 11 s on 4 vCPUs (Intel Xeon).", "The learned potential PET-OMat, screening and relaxations of candidate slabs, 3 runs (at most 96 atoms): from 54 s (1 face) to 4.6 min (12 faces) on 16 vCPUs, summing to 7.1 min.", "r²SCAN relaxation in a fixed cell, 4 runs (spin-polarised, cell with vacuum): from 1.9 min (36 atoms, 40 k-points, 5 steps) to 5.2 min (48 atoms, 40 k-points, 6 steps) on 16 vCPUs, summing to 16 min.", "r²SCAN relaxation in a fixed cell (24 atoms, 64 k-points, spin-polarised, cell with vacuum, 5 steps): 2.8 min on 4 vCPUs (Intel Xeon Platinum 8488C).", "r²SCAN single point, 3 runs (spin-polarised): from 1.7 min (36 atoms, 77 k-points, cell with vacuum) to 3.1 min (36 atoms, 66 k-points, cell with vacuum) on 16 vCPUs (AMD EPYC), summing to 6.6 min.", "r²SCAN single point, 4 runs (spin-polarised): from 77 s (12 atoms, 968 k-points) to 13 min (24 atoms, 616 k-points) on 4 vCPUs, summing to 23 min.", "r²SCAN single point, 3 runs (spin-polarised): from 9 s (48 atoms, 77 k-points, cell with vacuum) to 20 s (72 atoms, 36 k-points, cell with vacuum) on one H100 GPU, summing to 43 s.", "Together these used 9.6 vCPU-hours and 43 s of an H100.", "These runs were for 5 cuts of its faces together."]}}